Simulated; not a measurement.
{"formula": "Ba2P2Se6", "space_group": "P2_1/c", "property": "point defect", "of": {"defect": "As on Se's site", "site": ["Se", "4e", 0.3257, 0.5175, 0.2571]}, "method": {"name": "r²SCAN+rVV10 supercell at one k-point, searched from several starting structures in PBEsol, corrected for its size, and set against HSE06's band edges", "program": "VASP 6.6.1, with our DFT code for the band edges and the permittivity, and pydefect 0.10.1 for the correction", "known_error": "Twenty-four acceptors' levels were 0.26 eV from measured ones on average, and mostly too deep; formation energies were 0.5 eV off for Schottky and Frenkel pairs, nearly all in halides, and a like calculation of neutral oxygen vacancies was 0.8 eV off."}, "notes": ["Charges from +3 to −1 were calculated, in a supercell of 60 atoms whose images lie 10.6 Å apart. There, at one mean-value k-point, away from Γ, VASP relaxed 18 defect structures with PBEsol, and then, with r²SCAN+rVV10, the best at each charge that the defect held. A relaxation stops, often at its first step in the second functional, once it is predicted to gain under 4 meV more in the first or 8 meV in the second, and that gain is counted. One that runs out of steps may have up to 50 meV left. The size correction (after Kumagai and Oba) uses a static permittivity of 8.8 to 10.3 by axis. Of three sites it is on the one that is lowest at a charge of −1, by 0.02 and 0.11 eV in PBEsol. Its other charges were started only there, and on another site its levels may differ.", "The remaining notes are on the crystal's structure and ground state.", "The gap in r²SCAN+rVV10 is typically 20 to 30% too narrow, by our tests."], "caution": "Some of these results are doubtful; see the notes after them.", "values": {"host_band_gap_eV": 3.13, "stable_charges": [2, 1, 0, -1], "transition_levels": [{"charges": "+2/+1", "above_valence_band_eV": 0.14, "below_conduction_band_eV": 2.99}, {"charges": "+1/0", "above_valence_band_eV": 0.68, "below_conduction_band_eV": 2.45}, {"charges": "0/-1", "above_valence_band_eV": 1.38, "below_conduction_band_eV": 1.75}], "formation_energy_with_fermi_level_at_valence_band_top_eV": {"+3": 0.56, "+2": 0.5, "+1": 0.64, "0": 1.32, "-1": 2.71}, "formation_energy_with_fermi_level_in_mid_gap_eV": 1.14, "growth_for_these_energies": {"favours_the_defect": "most", "chemical_potentials_from_elements_at_0_K_eV": {"As": 0.0, "Se": -0.64}, "in_equilibrium_with": ["elemental As", "elemental P", "solid BaSe from the Materials Project"]}, "unpaired_electrons": {"+2": 1, "+1": 0, "0": 1, "-1": 0}, "capture_of_a_carrier": {"charge_before": 0, "captures": "electron", "zero_phonon_line_eV": 1.75, "relaxation_energy_eV": 0.4, "mean_phonon_energy_meV": 30, "huang_rhys_factor": 13.4, "classical_barrier_to_nonradiative_capture_eV": 1.12, "emission_peak_if_radiative_eV": 1.35, "emission_width_at_300_K_eV": 0.36}}, "structure": {"cell": {"a": 7.045, "b": 7.857, "c": 12.437, "beta": 123.68}, "sites": [["Ba", "4e", 0.2099, 0.0921, 0.2499], ["P", "4e", 0.1049, 0.6117, 0.0598], ["Se", "4e", 0.1455, 0.2022, 0.9633], ["Se", "4e", 0.2839, 0.7063, 0.9734], ["Se", "4e", 0.3257, 0.5175, 0.2571]], "relaxed_in": "r²SCAN+rVV10", "starting_structure": "a measured one from the Crystallography Open Database"}, "ground_state": {"method": "r²SCAN+rVV10", "program": "our DFT code", "energy_above_hull_meV_per_atom": 0, "magnetic_order": "none"}, "notes_on_the_results": {"notes": ["Aligned by the mean electrostatic potential, HSE06's valence-band top lies 0.33 eV below r²SCAN+rVV10's, and its conduction-band bottom 0.26 eV above r²SCAN+rVV10's, whose gap is 2.54 eV with the supercell's settings. Unless it is said below, a deep level stays put while those edges move, so its depth changes by that edge's shift.", "At a charge of −1, it has 1 P at 2.17 Å, where Se had 1 P at 2.18 Å. At a charge of 0, with one unpaired electron and 64% of the atoms' spin on one As, it has 1 P at 2.23 Å, where Se had 1 P at 2.18 Å. At a charge of +1, it has 1 P at 2.26 Å and 1 Se at 2.56 Å, where Se had 1 P at 2.18 Å, and lies 0.8 Å off the site. At a charge of +2, with one unpaired electron and 49% of the atoms' spin on one As, it has 1 P at 2.35 Å and 2 Se at 2.46 to 2.87 Å, where Se had 1 P at 2.18 Å, and lies 0.9 Å off the site.", "At a charge of +3 it or the atoms near it can rearrange, but the best such structure that was found misses being stable by 0.06 eV where it comes nearest: it has 4 Se at 2.48 to 3.02 Å, where Se had 1 P at 2.18 Å (of which 1 P is now 4.46 Å away), and lies 2.7 Å off the site, and one Se atom has moved 0.8 Å away from the defect's site.", "At a charge of 0 the defect can capture an electron from the conduction-band bottom, which frees 1.75 eV. The atoms then move, by 4.0 amu^½ Å in mass-weighted distance, and give 0.40 eV to phonons, so the emission peaks at 1.35 eV. Of that relaxation, 0.11 eV is the correction for the cell's size, mostly for the ions' polarisation beyond it. The motion and its forces are only those within the cell. By the forces that set off that motion, the phonons' mean energy is 30 meV, and so the Huang–Rhys factor is 13. That makes the band 0.26 eV wide at half its height in the cold, and 0.36 eV at 300 K. The two states' parabolas cross 1.1 eV up, which is the classical barrier to capture without light. Any error in HSE06's gap passes into these energies. Stiff modes rule the phonons' mean energy, so the Huang–Rhys factor is a lower bound. The electron is taken from its band's edge, though by this method it first traps itself in this crystal, by perhaps 0.25 eV, which would lower the zero-phonon line by as much. In our tests in GaN, this method's emission peaks were 0.15 to 0.9 eV too low.", "That near the valence-band top, and at so high a charge, (+2/+1) may not lie in the gap at all, given the error of the correction for the cell's size.", "With the Fermi level less than 0.43 eV below the conduction-band bottom its energy is below zero, so it would form until it had pushed the Fermi level back.", "The level (+2/+1) lies inside r²SCAN's own valence band, and would leave the gap if it moved with that edge to HSE06's. Only the nearest neighbours are listed, so longer bonds may be left out. HSE06 often makes so wide a gap too narrow, by a few tenths of an eV or, in the widest, by over 2 eV, so levels may lie further from one edge or both than is given, and one just inside the true gap may be missed. The edges' error also passes into the formation energies of charged states, and of those with a shallow or localised carrier.", "The remaining notes are on the crystal's structure and ground state.", "Learned potentials relaxed some other structures of this formula and put them higher, and DFT didn't calculate them, so one may still be lower."]}, "run_times": {"this_property": ["Our DFT code, r²SCAN single point, 2 runs (20 atoms): 11 s (24 k-points) and 58 s (72 k-points) on 4 vCPUs (Intel Xeon).", "Our DFT code, r²SCAN single point with band energies, 2 runs (20 atoms, 24 k-points): 19 s (bands at 65 k-points) and 27 s (bands at 55 k-points) on 16 vCPUs (AMD EPYC).", "Our DFT code, r²SCAN single point with band energies, 2 runs (20 atoms): 26 s (24 k-points, bands at 15 k-points) and 27 s (36 k-points, bands at 4 k-points) on 4 vCPUs.", "Our DFT code, HSE06 single point with band energies (20 atoms, 24 k-points, bands at 3 k-points): 3.5 min on 32 vCPUs (AMD EPYC).", "Our DFT code, r²SCAN DFPT Γ-point phonons, permittivity and Born charges with their ground state (20 atoms, 36 k-points, further k-points of its own for the field's response): 2.4 min on 16 vCPUs (AMD EPYC).", "pydefect, finite-size charge corrections, 21 runs: 2 to 4 s each on 4 vCPUs, summing to 47 s.", "Its runs, timed or not, include those on the perfect crystal, and any on an element, but not those behind its hull of competing phases."]}}